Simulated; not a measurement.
{"formula": "Mg4PdCu", "space_group": "I422", "property": "relaxed structure and formation energy", "method": {"name": "r²SCAN", "program": "dft", "known_error": "On alloys and other crystals with few anions or none in our tests, it missed measured formation enthalpies by 0.05 eV per atom and volumes by 1.5% on average. Its competing phases and elements may have used one too. Put on one zero, their energies agreed within 0.13 meV per atom in nine of ten, but about one magnetic run in fifty ended in another state."}, "notes": ["A learned potential took the relaxation's first steps, and DFT finished it. No distortion of lower symmetry was looked for, except any that an order of spins or orbitals brings, so the crystal may be unstable against one.", "The hull is built from a list of measured and predicted phases of these elements, in the same method. Most of those were relaxed by a learned potential and then loosely by DFT, which in a few left the potential's cell as it was.", "In our tests the cohesive energies of 22 transition metals missed by 0.4 eV per atom on average, and a compound carries its elements' errors in proportion.", "The states at the Fermi level are averaged over about 0.1 eV.", "Our list of phases has no other structure of this formula, so none was compared."], "values": {"formation_energy_eV_per_atom": -0.31, "energy_above_hull_meV_per_atom": 8, "cohesive_energy_eV_per_atom": 2.78, "band_gap_eV": 0.0, "states_at_fermi_level_per_eV_per_atom": 0.41, "unenhanced_sommerfeld_coefficient_mJ_per_K2_per_mol_of_atoms": 0.97, "density_g_per_cm3": 4.04, "volume_Å3_per_atom": 18.28, "magnetic_order": "none", "dimensions_of_bonding": 3, "is_polar": false, "nearest_neighbours_Å": {"Pd–Cu": 2.69, "Mg–Pd": 2.72}, "neighbours": {"Mg": "2 Pd at 2.72 Å, 2 Cu at 2.72 Å and 11 Mg at 3.04 to 3.47 Å", "Pd": "2 Cu at 2.69 Å and 8 Mg at 2.72 Å", "Cu": "2 Pd at 2.69 Å and 8 Mg at 2.72 Å"}, "lowest_mixture_of_other_formulas": [{"formula": "Mg8PdCu3", "space_group": "P2", "share_of_atoms": 0.5, "formation_energy_eV_per_atom": -0.213, "structure_is_by_analogy": true}, {"formula": "Mg5Pd2", "space_group": "P6_3/mmc", "share_of_atoms": 0.438, "formation_energy_eV_per_atom": -0.468, "structure_is_from": "the Materials Project"}, {"formula": "MgCu2", "space_group": "Fd-3m", "share_of_atoms": 0.062, "formation_energy_eV_per_atom": -0.126, "structure_is_from": "the Materials Project"}], "energy_above_that_mixture_meV_per_atom": 8}, "structure": {"cell": {"a": 6.387, "c": 5.377}, "sites": [["Mg", "8j", 0.1715, 0.6715, 0.25], ["Pd", "2a", 0, 0, 0], ["Cu", "2b", 0, 0, 0.5]], "relaxed_in": "r²SCAN", "before_relaxation": {"source": "a calculated one from the Alexandria database", "space_group": "I422", "cell": {"a": 6.431, "c": 5.431}, "sites": [["Mg", "8j", 0.1709, 0.6709, 0.25], ["Pd", "2a", 0, 0, 0], ["Cu", "2b", 0, 0, 0.5]]}}, "notes_on_the_results": {"notes": ["The formation energy is relative to hcp Mg, fcc Pd (ferromagnetic in r²SCAN, unlike the real metal; the moments lower it by about 10 meV per atom) and fcc Cu.", "The relaxed crystal is itself among the listed phases, one from Alexandria.", "No lower state came from starting with parallel spins."]}, "run_times": {"relaxation_and_ground_state": ["The learned potential PET-MAD, first guess at the structure, which DFT may not use (6 atoms): 12 s on 4 vCPUs (AMD EPYC).", "r²SCAN single point, 5 runs (6 atoms): from 8 s (7×7×7 k-mesh, light settings) to 17 s (768 k-points) on 4 vCPUs (AMD EPYC), summing to 62 s.", "r²SCAN relaxation (6 atoms, 7×7×7 k-mesh, 6 steps): 24 s on 4 vCPUs (AMD EPYC).", "r²SCAN single point with band energies (6 atoms, 360 k-points, bands at 197 k-points): 26 s on 4 vCPUs (AMD EPYC).", "Together these used 8.3 vCPU-minutes."]}}